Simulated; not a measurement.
{"formula": "In4Ga2Bi3", "space_group": "P-1", "property": "electric field gradients and quadrupole couplings", "method": {"name": "r²SCAN+rVV10", "program": "dft", "known_error": "In our tests on 74 crystals, 83 quadrupole couplings of various elements lay typically 10% from the measured ones, and within 25% four times in five, though small ones can be far off."}, "notes": ["The gradients are for atoms at rest. Vzz is the tensor's principal value of largest size. A coupling is the size of eQVzz/h, for the isotope's tabulated quadrupole moment Q (Stone, IAEA, INDC(NDS)-0833, 2021, and for Bi arXiv:2503.19488). A site's number counts its element's sites in the structure's order. The gradients are calculated with harder PAW data than usual, which can change the gradients at elements other than Bi by about a tenth.", "Spin–orbit coupling is left out, which can move the gradients at and beside In and Bi. In our tests it moved some heavy elements' by next to nothing, and Bi's in Bi₂Se₃ by over half."], "caution": "Some of these results are doubtful; see the notes after them.", "structure": {"cell": {"a": 5.322, "b": 6.821, "c": 7.567, "alpha": 70.81, "beta": 70.34, "gamma": 90.07}, "sites": [["In", "2i", 0.2326, 0.3198, 0.542], ["In", "2i", 0.4483, 0.6724, 0.1053], ["Ga", "2i", 0.3553, 0.0125, 0.2973], ["Bi", "1a", 0, 0, 0], ["Bi", "2i", 0.1459, 0.7121, 0.7057]], "relaxed_in": "r²SCAN+rVV10", "starting_structure": "a calculated one from the Alexandria database"}, "values": {"sites": {"In1": {"Vzz_1e21_V_per_m2": -2.38, "asymmetry": 0.75, "isotope": "115In", "quadrupole_coupling_size_MHz": 44.5, "highest_NQR_line_MHz": 7.06}, "In2": {"Vzz_1e21_V_per_m2": 7.77, "asymmetry": 0.19, "isotope": "115In", "quadrupole_coupling_size_MHz": 145, "highest_NQR_line_MHz": 24.1}, "Ga": {"Vzz_1e21_V_per_m2": -5.8, "asymmetry": 0.71, "isotope": "69Ga", "quadrupole_coupling_size_MHz": 24.0, "highest_NQR_line_MHz": 12.9}, "Bi1": {"Vzz_1e21_V_per_m2": 23.5, "asymmetry": 0.91, "Vzz_axis": "at 49° to its shortest bond (to In)", "isotope": "209Bi", "quadrupole_coupling_size_MHz": 240, "highest_NQR_line_MHz": 37.2}, "Bi2": {"Vzz_1e21_V_per_m2": -19.2, "asymmetry": 0.34, "Vzz_axis": "at 23° to its shortest bond (to Ga)", "isotope": "209Bi", "quadrupole_coupling_size_MHz": 196, "highest_NQR_line_MHz": 32.3}}}, "ground_state": {"method": "r²SCAN+rVV10", "program": "dft", "energy_above_hull_meV_per_atom": 116, "magnetic_order": "none"}, "notes_on_the_results": {"notes": ["By Löwdin's projections, Bi1's p orbital along the axis of Vzz holds 0.93 electrons, and the two across it 1.01 each on average; Bi2's p orbital along the axis of Vzz holds 1.05 electrons, and the two across it 0.97 each on average. These counts move charge from anions to cations, so they compare only between sites with like neighbours, and to about 0.03 electron. In our tests an imbalance of under 0.2 electron followed the gradient poorly.", "At In1, In2 and Ga, a coarser mesh of k-points may change the gradient by up to a quarter, or by 0.04 × 10²¹ V/m² where it is small.", "Where the asymmetry is near 1, Vzz's sign and axis say little."]}, "run_times": {"this_property": ["r²SCAN+rVV10 single point with electric field gradients (9 atoms, 1,716 k-points, 800 eV cutoff): 2.6 min on 32 vCPUs (AMD EPYC).", "r²SCAN+rVV10 single point with electric field gradients (9 atoms, 800 k-points, 800 eV cutoff): 1.7 min on 16 vCPUs (AMD EPYC).", "r²SCAN+rVV10 single point (9 atoms, 384 k-points): 33 s on 16 vCPUs (AMD EPYC).", "Together these used 2.0 vCPU-hours."]}}